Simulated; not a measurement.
{"material": "amorphous SiO₂/largely crystalline HfO₂ with an oxide layer of 75% Te and 25% Sr", "family": "dipole layers between amorphous silica and largely crystalline hafnia", "design": {"dopant": "Sr", "codopant": "Te", "share": 75}, "added_cations_1e14_per_cm2": {"Sr": 1.81, "Te": 5.44}, "method": "Learned potentials made this structure. NEP89 quenched the two films, and PET-MAD relaxed them, and then, with every mass set to 25 u, melted the middle of the stack at 5000 K, held it at 3200 K for 4.5 ps, cooled it to 1400 K in 9 ps and then to 100 K, and relaxed it. r²SCAN at 500 eV (PAW, Γ point, dipole correction) then relaxed it for up to 12 steps, towards 0.12 eV/Å. Atoms tagged 0 stayed where the potentials put them, and those tagged 2 moved as one body. The undoped stacks' and crystalline oxides' values were calculated beforehand in the DFT code, with the same PAW files. A threshold shift is the vacuum step of a blank, which is the same stack with a layer of HfO₂, less this stack's.", "check_against_measurements": "This method missed its check: for six elements, differences between mean shifts were 0.32 V off, where 0.25 was allowed and predicting no change gives 0.44. That supports a large change's direction, and not its size. The other quantities are unchecked. Measured with Sr alone, in other stacks: the most negative of five caps of unknown dose (Kirsch et al., Applied Physics Letters, 2008), whose shifts were 0.25 to 0.6 V in size (Sivasubramani et al., VLSI Symposium 2007). No measured shift was compared for Te.", "limits": "There is no silicon channel, gate metal or fixed charge, and the layer was put at the interface by hand. The potentials have no explicit long-range electrostatics. PET-MAD's energies favour large dipoles more than r²SCAN's do, so it probably exaggerates differences between layers. The slab's free faces can set its gap. The melt's height is fixed by an assumed volume for each oxide, which the added thickness mostly repeats.", "note": "This is one small glass. Its step scatters from glass to glass by 0.6 to 1.2 V, depending on the layer, so only the mean of many is a prediction. A state's shares are as the DFT code divides it among the atoms, and another division would give other shares.", "zero_of_the_shifts": "The blank only adds HfO₂ to HfO₂, which should shift nothing, yet its vacuum step lies 0.26 ± 0.05 V from that of the stack with no layer, for an unknown cause. So the zero of these shifts is unsure by about that much, and those from the blank were mostly more negative than the measured ones.", "threshold_shift_of_all_cells_V": {"mean": -0.873, "standard_error": 0.079, "cells": 127, "mean_from_the_stack_with_no_layer": -0.61}, "r2SCAN": {"vacuum_step_hafnia_less_silica_eV": -2.191, "slab_gap_eV": 1.012, "highest_filled_state_shares": {"O": 0.93, "Si": 0.07, "Hf": 0.0, "Te": 0.0, "Sr": 0.0}, "lowest_empty_state_shares": {"O": 0.47, "Si": 0.0, "Hf": 0.04, "Te": 0.48, "Sr": 0.01}, "threshold_shift_V": 1.02, "largest_force_left_eV_per_angstrom": 0.533, "dopants": {"Sr": {"effective_coordination_number": 5.6, "oxygen_bond_angstrom": 2.542, "share_of_its_oxygens_on_Si": 0.23, "share_of_its_oxygens_on_Hf": 0.38}, "Te": {"effective_coordination_number": 3.13, "oxygen_bond_angstrom": 1.916, "share_of_its_oxygens_on_Si": 0.24, "share_of_its_oxygens_on_Hf": 0.41}}, "Si_O_Si_bridges": 45, "oxygens_on_one_Si": 6, "O_O_bonds": 0}, "structure_from_the_learned_potentials": {"cell_angstrom": [10.5, 10.5, 30.0], "elements": "O O O O O Si Si O O O O O O O Si O O Si O O O Si Si Si Si O O Si O O O Si O Si O O O O O O O Si O O O Si O Si O O Si Si O O Si O Si O O Si Si O O O Si O Si O O Si O Si Hf Hf Hf Hf Hf O O O O Hf O O Hf O Hf Hf Hf O O O O Hf O Hf O O O O O O O O O O O O O O O Hf Hf O Hf O Hf O O O Hf O Hf O O O O Hf O Hf O Hf Hf Hf O O O O O O O O O Hf O Te O O O Te O O Sr O O O O O Te Te Te Sr O O Te O", "tags": "1110111100111110000111101000101100000110110110000100000100101100011000012121212121222121221112221112222122112112122122121111221111112122122122111111111111111111111111", "positions_angstrom": [[8.705, 5.386, 14.457], [2.638, 0.708, 8.893], [2.051, 4.718, 10.17], [6.349, 4.383, 5.83], [6.963, 9.026, 9.319], [1.804, 9.328, 12.337], [1.533, 4.493, 11.686], [0.136, 9.399, 12.277], [3.03, 7.819, 6.182], [0.044, 4.913, 8.56], [10.358, 0.286, 10.026], [7.943, 3.024, 12.186], [8.253, 10.168, 11.456], [5.212, 7.288, 11.913], [3.283, 0.858, 13.998], [4.617, 9.996, 6.35], [5.6, 1.878, 5.836], [1.66, 4.864, 8.617], [2.139, 3.711, 7.584], [1.477, 5.802, 12.614], [7.683, 7.598, 11.424], [6.646, 3.65, 11.448], [2.534, 9.688, 9.192], [7.954, 4.515, 6.094], [6.404, 6.637, 11.051], [3.749, 8.804, 8.531], [10.024, 2.492, 7.516], [2.183, 3.877, 5.963], [6.499, 2.962, 9.994], [4.959, 3.397, 7.909], [2.543, 2.086, 14.831], [9.404, 2.919, 11.5], [3.728, 3.622, 5.533], [8.817, 10.15, 6.23], [9.662, 0.844, 5.498], [1.021, 2.878, 5.368], [1.15, 9.013, 8.529], [2.449, 9.301, 10.874], [6.265, 6.57, 9.443], [2.187, 6.271, 8.021], [10.475, 4.064, 11.834], [3.975, 2.642, 11.775], [5.723, 0.973, 8.309], [9.447, 8.403, 9.895], [2.407, 6.066, 15.358], [6.803, 7.678, 8.381], [1.872, 5.429, 5.555], [10.202, 9.527, 9.013], [5.679, 7.827, 7.212], [5.241, 3.559, 12.244], [5.149, 3.364, 6.282], [10.038, 2.383, 5.888], [9.385, 9.998, 7.731], [8.171, 4.303, 7.709], [5.798, 0.552, 6.727], [4.104, 2.311, 10.217], [9.48, 3.697, 8.458], [8.848, 3.365, 5.348], [9.996, 1.563, 12.183], [4.233, 8.568, 7.017], [8.024, 8.877, 10.509], [9.21, 3.015, 9.901], [7.244, 10.468, 6.347], [8.555, 5.945, 5.578], [9.135, 7.288, 6.297], [2.602, 3.39, 12.229], [5.277, 2.341, 9.082], [8.223, 7.359, 7.656], [0.26, 7.228, 6.474], [1.817, 6.752, 6.51], [8.934, 8.699, 5.495], [9.832, 0.118, 11.532], [1.016, 1.317, 24.216], [5.144, 4.99, 20.431], [3.611, 3.068, 23.131], [10.311, 8.392, 20.418], [8.859, 6.567, 23.108], [4.221, 3.042, 20.827], [2.495, 4.816, 22.835], [0.289, 7.272, 17.525], [7.74, 4.818, 22.823], [3.052, 3.016, 18.919], [4.982, 3.072, 24.604], [7.424, 10.062, 24.641], [6.276, 1.316, 24.227], [1.145, 9.903, 20.865], [3.612, 6.569, 23.128], [8.344, 3.057, 19.098], [8.857, 10.067, 23.107], [2.168, 3.065, 24.652], [9.255, 1.206, 19.011], [4.539, 7.686, 14.571], [7.002, 4.483, 19.759], [6.276, 4.817, 24.224], [10.226, 3.067, 24.583], [1.021, 4.815, 24.218], [2.123, 3.818, 17.105], [6.166, 9.946, 17.883], [8.428, 2.754, 17.052], [5.021, 1.324, 22.646], [5.022, 8.318, 22.644], [7.425, 6.567, 24.639], [2.167, 6.568, 24.645], [9.047, 10.106, 20.978], [7.741, 8.317, 22.82], [10.268, 1.321, 22.626], [6.86, 1.724, 19.57], [9.468, 3.039, 20.893], [10.269, 8.321, 22.628], [9.452, 4.854, 18.94], [4.137, 1.124, 18.959], [6.278, 8.315, 24.223], [7.957, 6.358, 19.161], [7.424, 3.068, 24.641], [1.02, 8.318, 24.215], [1.016, 6.814, 20.253], [3.61, 10.07, 23.127], [4.98, 10.07, 24.599], [8.617, 8.322, 19.112], [2.166, 10.068, 24.648], [2.512, 10.152, 19.201], [9.046, 6.554, 20.978], [5.282, 1.114, 20.6], [4.21, 4.71, 18.75], [10.227, 6.568, 24.582], [4.98, 6.569, 24.604], [1.728, 4.208, 19.811], [4.882, 8.297, 20.507], [8.824, 10.158, 16.945], [4.754, 0.423, 16.921], [3.928, 6.523, 21.065], [0.146, 5.04, 20.559], [8.858, 3.068, 23.108], [0.006, 1.102, 20.556], [2.493, 1.32, 22.833], [10.269, 4.816, 22.63], [7.889, 6.236, 17.154], [2.496, 8.321, 22.835], [5.019, 4.822, 22.645], [3.82, 10.128, 21.018], [10.224, 10.073, 24.581], [7.74, 1.317, 22.83], [6.134, 6.863, 19.824], [7.766, 10.187, 19.066], [4.32, 2.488, 16.942], [5.528, 8.79, 13.363], [2.167, 8.081, 13.305], [4.139, 1.348, 12.713], [6.978, 5.219, 11.489], [9.432, 5.852, 16.098], [2.915, 10.227, 17.239], [1.636, 1.588, 19.457], [2.448, 6.368, 18.222], [7.204, 8.515, 13.966], [4.288, 0.038, 14.931], [6.334, 9.822, 20.533], [9.6, 7.73, 15.404], [3.528, 8.386, 19.1], [3.351, 3.581, 15.727], [8.374, 1.286, 15.858], [3.147, 6.464, 13.709], [9.538, 7.048, 13.019], [2.057, 0.085, 13.315], [0.53, 9.503, 18.608], [0.131, 8.968, 16.725], [6.557, 1.12, 15.762]]}, "structure_after_r2SCAN": {"cell_angstrom": [10.5, 10.5, 30.0], "elements": "O O O O O Si Si O O O O O O O Si O O Si O O O Si Si Si Si O O Si O O O Si O Si O O O O O O O Si O O O Si O Si O O Si Si O O Si O Si O O Si Si O O O Si O Si O O Si O Si Hf Hf Hf Hf Hf O O O O Hf O O Hf O Hf Hf Hf O O O O Hf O Hf O O O O O O O O O O O O O O O Hf Hf O Hf O Hf O O O Hf O Hf O O O O Hf O Hf O Hf Hf Hf O O O O O O O O O Hf O Te O O O Te O O Sr O O O O O Te Te Te Sr O O Te O", "tags": "1110111100111110000111101000101100000110110110000100000100101100011000012121212121222121221112221112222122112112122122121111221111112122122122111111111111111111111111", "positions_angstrom": [[9.068, 4.962, 14.474], [2.61, 0.569, 9.542], [2.057, 4.689, 10.168], [6.349, 4.383, 5.83], [6.981, 9.002, 9.354], [1.89, 9.108, 12.428], [1.569, 4.406, 11.683], [0.238, 9.374, 12.397], [3.03, 7.819, 6.182], [0.044, 4.913, 8.56], [10.31, 0.245, 10.067], [7.984, 2.889, 12.181], [8.325, 10.052, 11.572], [5.346, 6.965, 11.997], [3.636, 0.7, 13.923], [4.617, 9.996, 6.35], [5.6, 1.878, 5.836], [1.66, 4.864, 8.617], [2.139, 3.711, 7.584], [1.49, 5.707, 12.632], [7.707, 7.546, 11.419], [6.746, 3.574, 11.402], [2.53, 9.537, 9.374], [7.954, 4.515, 6.094], [6.52, 6.493, 11.005], [3.749, 8.804, 8.531], [10.024, 2.492, 7.516], [2.183, 3.877, 5.963], [6.582, 2.864, 9.964], [4.959, 3.397, 7.909], [2.925, 1.893, 14.855], [9.453, 2.827, 11.5], [3.728, 3.622, 5.533], [8.817, 10.15, 6.23], [9.662, 0.844, 5.498], [1.021, 2.878, 5.368], [1.15, 9.013, 8.529], [2.439, 8.787, 10.955], [6.283, 6.534, 9.415], [2.187, 6.271, 8.021], [10.522, 3.97, 11.844], [4.065, 2.664, 11.754], [5.723, 0.973, 8.309], [9.469, 8.371, 9.884], [2.645, 5.639, 15.314], [6.803, 7.678, 8.381], [1.872, 5.429, 5.555], [10.202, 9.527, 9.013], [5.679, 7.827, 7.212], [5.324, 3.638, 12.177], [5.149, 3.364, 6.282], [10.038, 2.383, 5.888], [9.385, 9.998, 7.731], [8.171, 4.303, 7.709], [5.798, 0.552, 6.727], [4.137, 2.45, 10.181], [9.48, 3.697, 8.458], [8.848, 3.365, 5.348], [10.057, 1.495, 12.229], [4.233, 8.568, 7.017], [8.065, 8.838, 10.531], [9.248, 2.994, 9.903], [7.244, 10.468, 6.347], [8.555, 5.945, 5.578], [9.135, 7.288, 6.297], [2.675, 3.351, 12.252], [5.308, 2.346, 9.076], [8.223, 7.359, 7.656], [0.26, 7.228, 6.474], [1.817, 6.752, 6.51], [8.934, 8.699, 5.495], [9.905, 0.036, 11.602], [1.761, 0.774, 24.256], [5.836, 4.454, 20.465], [4.355, 2.524, 23.171], [10.997, 7.861, 20.43], [9.604, 6.024, 23.148], [4.914, 2.502, 20.864], [3.239, 4.273, 22.876], [0.84, 6.702, 17.515], [8.484, 4.275, 22.863], [3.721, 2.507, 18.96], [5.726, 2.528, 24.644], [8.168, 9.518, 24.681], [7.02, 0.772, 24.267], [1.839, 9.362, 20.849], [4.356, 6.026, 23.168], [9.016, 2.515, 19.126], [9.602, 9.524, 23.147], [2.913, 2.522, 24.692], [9.98, 0.687, 19.014], [4.617, 7.493, 14.579], [7.692, 3.948, 19.8], [7.021, 4.274, 24.264], [10.97, 2.524, 24.623], [1.765, 4.271, 24.258], [2.73, 3.438, 17.206], [6.871, 9.674, 17.862], [8.79, 2.072, 17.106], [5.766, 0.78, 22.686], [5.766, 7.774, 22.684], [8.169, 6.024, 24.679], [2.911, 6.024, 24.685], [9.76, 9.585, 21.012], [8.485, 7.773, 22.86], [11.013, 0.777, 22.666], [7.613, 1.19, 19.767], [10.164, 2.501, 20.931], [11.013, 7.778, 22.668], [10.134, 4.293, 18.954], [4.828, 0.641, 18.948], [7.022, 7.771, 24.263], [8.633, 5.828, 19.195], [8.169, 2.525, 24.681], [1.765, 7.775, 24.256], [1.678, 6.27, 20.252], [4.354, 9.527, 23.167], [5.725, 9.527, 24.639], [9.272, 7.803, 19.157], [2.91, 9.525, 24.688], [3.214, 9.615, 19.19], [9.738, 6.014, 21.012], [5.952, 0.568, 20.616], [4.874, 4.2, 18.803], [10.972, 6.025, 24.622], [5.725, 6.026, 24.644], [2.405, 3.637, 19.926], [5.558, 7.744, 20.542], [9.473, 9.601, 16.951], [5.369, 0.015, 16.834], [4.626, 5.978, 21.115], [0.809, 4.489, 20.588], [9.602, 2.525, 23.148], [0.704, 0.576, 20.582], [3.237, 0.776, 22.873], [11.013, 4.272, 22.67], [8.501, 5.681, 17.21], [3.24, 7.778, 22.875], [5.763, 4.279, 22.685], [4.506, 9.591, 21.045], [10.969, 9.53, 24.621], [8.484, 0.773, 22.87], [6.804, 6.317, 19.839], [8.442, 9.689, 19.077], [4.849, 2.039, 16.902], [5.8, 8.399, 13.423], [2.124, 7.917, 13.533], [4.379, 1.361, 12.651], [7.246, 5.109, 11.334], [9.955, 5.348, 16.031], [3.654, 9.648, 17.234], [2.325, 1.04, 19.458], [3.072, 5.875, 18.254], [7.364, 7.826, 14.12], [4.693, -0.085, 14.828], [6.996, 9.257, 20.5], [10.082, 7.253, 15.449], [4.209, 7.844, 19.135], [3.89, 3.249, 15.776], [8.951, 0.687, 15.84], [3.175, 6.289, 13.664], [9.499, 6.799, 13.072], [2.418, -0.107, 13.26], [1.237, 8.918, 18.58], [0.745, 8.384, 16.707], [7.174, 0.433, 15.529]]}, "run_times": ["melt and quench of 2 cells with the learned potential PET-MAD, 64 runs (166 atoms): 2,461 to 4,590 s each on 4 vCPUs (AMD EPYC, Intel Xeon).", "r²SCAN relaxation, 128 runs (166 atoms): 135 to 1,340 s each on 16 vCPUs (AMD EPYC, Intel Xeon).", "HSE06 single point, 3 runs (166 atoms): 553 to 999 s each on 16 vCPUs (AMD EPYC, Intel Xeon)."]}